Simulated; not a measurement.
{"formula": "TiP2S6", "space_group": "Fdd2", "property": "piezoelectric response", "method": {"name": "r²SCAN+rVV10, from the Berry phases and stresses of strained cells, the Born charges and the vibrations at Γ, at 0 K, with the response to a field in r²SCAN", "program": "dft", "known_error": "In our tests of r²SCAN on three crystals like wurtzite, d₃₃ was 2 to 20% from the measured one, and a soft crystal's coefficients, or those whose electrons' and atoms' parts largely cancel, can be much further off."}, "notes": ["The coefficients are the independent ones of one domain, in Voigt's notation, with x along a and y in the plane of a and b. e is for a held strain, and d for a free crystal. Both change sign in the inverted crystal.", "The remaining notes are on the crystal's structure and ground state.", "The gap in r²SCAN+rVV10 is typically 20 to 30% too narrow, by our tests."], "caution": "Some of these results are doubtful; see the notes after them.", "values": {"largest_longitudinal_e_C_per_m2": 0.23, "largest_longitudinal_d_pC_per_N": null, "largest_shear_d_pC_per_N": null, "size_of_hydrostatic_d_pC_per_N": 7.9, "largest_longitudinal_g_mV_m_per_N": null, "largest_thickness_coupling_k2_percent": 0.7, "largest_shear_thickness_coupling_k2_percent": null, "largest_clamped_film_e31f_C_per_m2": 0.13, "largest_harvesting_figure_GPa": 0.29, "e_C_per_m2": {"e15": -0.03, "e24": 0.07, "e31": 0.08, "e32": 0.11, "e33": 0.23}, "d_pC_per_N": null, "elastic_constants_GPa": {"C11": 17.7, "C12": 9.3, "C13": 3.2, "C22": 23.4, "C23": 15.6, "C33": 57.4, "C44": 13.2, "C55": 0.9, "C66": 11.7}}, "structure": {"cell": {"a": 7.629, "b": 11.147, "c": 21.025}, "sites": [["Ti", "8a", 0, 0, 0], ["P", "16b", 0.112, 0.0626, 0.1625], ["S", "16b", 0.013, 0.23, 0.1722], ["S", "16b", 0.0182, 0.2178, 0.9879], ["S", "16b", 0.0182, 0.2713, 0.329]], "relaxed_in": "r²SCAN+rVV10", "starting_structure": "a calculated one from the Materials Project"}, "ground_state": {"method": "r²SCAN+rVV10", "program": "dft", "energy_above_hull_meV_per_atom": 0, "magnetic_order": "none"}, "notes_on_the_results": {"notes": ["Strain coefficients, for a free crystal, as calculated but too unsure to count: d₁₅ = −33.5, d₂₄ = 5.7, d₃₁ = 3.3, d₃₂ = 1.0 and d₃₃ = 3.6 pC/N.", "The longitudinal e is largest in size along c, at +0.23 C/m². Of that, +0.16 comes from the electrons with the atoms held, and +0.07 from the atoms' shifts, to which the vibration at 241 cm⁻¹ (85% S and 14% Ti, by kinetic energy) gives +0.47.", "A plate's most nearly longitudinal thickness vibration has a coupling k² of up to 0.7%, with the plate's normal along (x, y, z) = (0.00, 0.31, 0.95). Along it, the static permittivity with the cell held is 13.5, and the stiffness against stretching is 54 GPa. A shear thickness vibration's k² is too unsure to count as a result, since a small error in the forces would change it by more than a quarter.", "In a film that its substrate holds in the plane, the transverse coefficient e₃₁,f, which is the charge on its faces for a stretch in the plane, is up to 0.13 C/m² in size, with the film's normal along (x, y, z) = (0.99, 0.00, 0.13). With that normal, e₃₁,f is +0.13 C/m² for a stretch along (x, y, z) = (−0.13, 0.00, 0.99), against +0.04 for one across that. Of the +0.13, +0.13 comes from the electrons with the atoms held, and 0.00 from the atoms' shifts. The harvesting figure e₃₁,f²/ε is up to 0.29 GPa, with the normal along (x, y, z) = (0.99, 0.00, 0.13), where the film's relative permittivity is 6.9.", "The strain coefficients d are too unsure to count one by one, since together they would change by more than a quarter with C₁₁, C₂₂, … C₆₆ each 1 GPa stiffer and the vibrations stiffer by their likely error. Most of that change comes from the elastic constants. So stiffened, the largest longitudinal d would be 3.3 pC/N, a plate's largest voltage coefficient g would be 29.9 mV m/N and the largest shear coefficient would be 9.0 pC/N. The hydrostatic coefficient, which is the polarisation that an equal pressure on all sides gives, is less sensitive, and is 7.9 pC/N in size. For a field along the polar axis, in whichever sense gives the larger result, the least of the three principal strain coefficients is 1.0 pC/N, so the crystal swells in every direction.", "Those oversensitive figures came out as follows: the shear k² 1.6%, the largest longitudinal d 11.0 pC/N, a plate's largest g 142.3 mV m/N and the largest shear coefficient 33.5 pC/N.", "The stiffness against its softest strain is too small, or too uncertain, to tell whether the structure is mechanically stable.", "The remaining notes are on the crystal's structure and ground state.", "The crystal's relaxation began in space group P1 with 18 atoms in the primitive cell, and ended within 0.03 Å of the higher symmetry of space group Fdd2.", "Learned potentials relaxed some other structures of this formula and put them higher, and DFT didn't calculate them, so one may still be lower."]}, "run_times": {"this_property": ["r²SCAN+rVV10 finite-difference Γ-point phonons with their ground state (18 atoms, 48 k-points): 5.1 min on 16 vCPUs (AMD EPYC).", "r²SCAN DFPT permittivity and Born charges with their ground state (18 atoms, 48 k-points, further k-points of its own for the field's response): 30 s on 16 vCPUs (AMD EPYC).", "r²SCAN+rVV10 single point with Berry-phase polarisation, 13 runs (18 atoms, 75 k-points): 9 to 42 s each on 16 vCPUs, summing to 5.2 min.", "Together these used 2.9 vCPU-hours."]}}